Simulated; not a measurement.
{"formula": "Pt3In0.25Zr0.75", "space_group": "Pm-3m", "property": "random alloy", "of": {"alloy": "Pt3In1-xZrx", "x": 0.75}, "method": {"name": "r²SCAN on a special quasirandom cell of 64 atoms, at 0 K and without the entropy of mixing", "program": "The DFT code, and icet 4.0 for the arrangement", "known_error": "We have no test on such alloys, and in our tests on eight alloys of two metals, the mixing energy missed the measured or fitted one by 17 meV per atom on average, and by 48 in Cu–Au."}, "notes": ["Neither end member was found to have moments, and the cell was calculated without spin.", "The cell holds only 4 In atoms, so it is a rough stand-in for a random alloy.", "The distances are means over each shared site's 12 nearest atoms.", "The formation energy is relative to fcc Pt, ω-Zr (lower in r²SCAN than its usual form) and tetragonal In.", "Our list of phases has no other structure of this formula, so none was compared."], "values": {"mixing_energy_meV_per_atom": -30.8, "interaction_parameter_eV_per_shared_site": -0.657, "formation_energy_eV_per_atom": -0.968, "density_g_per_cm3": 17.45, "volume_Å3_per_atom": 16.24, "volume_above_vegards_law_percent": 0.0, "mean_nearest_neighbour_distances_Å": {"Pt–In": 2.86, "Pt–Zr": 2.84}}, "structure": {"cell": {"a": 4.02}, "sites": [["Pt", "3c", 0, 0.5, 0.5], [{"In": 0.25, "Zr": 0.75}, "1a", 0, 0, 0]], "relaxed_in": "r²SCAN", "starting_structure": "one between the relaxed Pt3In and ZrPt3, both begun in the structure of Pt3In, which is a measured one from the Crystallography Open Database"}, "ground_state": {"method": "r²SCAN", "program": "dft", "energy_above_hull_meV_per_atom": 2}, "notes_on_the_results": {"notes": ["Among measured and predicted phases the hull is of Zr2Pt9In (P4/mmm) and ZrPt3 (P6_3/mmc), and lies 33 meV per atom below the end members in this structure, from which the mixing energy is taken.", "The mixing energy takes the end members on the cell's own k-points, and would be −31.0 meV per atom with them on their usual meshes. In our tests on small cells of metals, the k-points left errors of up to 4 meV per atom in the mixing energy.", "The structure is the supercell's average, in Pt3In's symmetry, and the atoms lie up to 0.04 Å from its sites. A learned potential took the relaxation's first steps, and DFT finished it."]}, "run_times": {"this_property": ["r²SCAN single point, 17 runs: from 1 s (4 atoms, 500 k-points, light settings) to 55 s (8 atoms, 216 k-points, spin-polarised, light settings) on 4 vCPUs, summing to 4.2 min.", "r²SCAN single point (64 atoms, 108 k-points): 33 min on 16 vCPUs (AMD EPYC).", "r²SCAN relaxation, 5 runs (4 atoms): from 4 s (256 k-points, 5 steps) to 48 s (3,456 k-points, 4 steps) on 4 vCPUs (AMD EPYC), summing to 85 s.", "r²SCAN relaxation (64 atoms, 60 k-points, 4 steps): 23 min on 16 vCPUs (AMD EPYC).", "r²SCAN single point with band energies, 2 runs (4 atoms, 686 k-points, bands at 140 k-points): 4 to 8 s each on 4 vCPUs (Intel Xeon).", "r²SCAN single point with density of states (4 atoms, 2,000 k-points): 11 s on 4 vCPUs (Intel Xeon).", "r²SCAN+SOC single point with density of states (4 atoms, 2,000 k-points): 18 s on 16 vCPUs (Intel Xeon).", "The learned potential PET-MAD, first guess at the structure, which DFT may not use (4 atoms): 9 s on 4 vCPUs (Intel Xeon).", "The learned potential PET-MAD, relaxations of the shaken end members, with the choice of their supercell (64 atoms): 24 s on 4 vCPUs (Intel Xeon).", "icet and the learned potential PET-MAD, search for a special quasirandom structure, and its relaxation to start DFT from (64 atoms): 20 s on 4 vCPUs (Intel Xeon).", "Together these used 15 vCPU-hours.", "Of these, the runs added for a random alloy's supercell (methods run: r²SCAN, a learned potential) used 15 vCPU-hours.", "A calculation may also rest on runs that weren't added for it.", "Its runs, timed or not, include those on its pure end members."]}}